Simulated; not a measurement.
{"formula": "Rh6AuGa5", "space_group": "Cmmm", "property": "optical response and colour of a metal", "method": {"name": "r²SCAN", "program": "dft", "known_error": "In our tests on 21 metals, its reflectance near 633 nm missed the measured one by 4 percentage points in the median, but by 19 to 28 in copper, TiN and AuAl₂, and in an earlier test by 38 in VN."}, "notes": ["The spectrum is that of independent particles, without local fields or spin–orbit coupling. The free electrons' damping isn't calculated, but taken as 0.1 eV. The transitions between bands are smeared by 0.1 eV, and their lifetimes, which would smooth peaks and dips, are left out.", "A reflectance is a flat surface's at normal incidence, and the colour is that of its mirror reflection in daylight. They and ε are means over polarisations. The film is free-standing and has that mean ε, and the sunlight is AM1.5G. The sphere is far smaller than the wavelength, and a value for a range is a mean over photon energy.", "The lowest plasmon is taken as the first energy at which ε₁ rises through zero with an ε₂ under 2, or under 5 if that zero is sharp. The strongest peak of energy loss can lie far higher. Over 8 eV ε₁ often grazes zero, so the plasmon can be many eV wide, and another zero could have counted. Its energy hasn't been tested against measurement."], "structure": {"cell": {"a": 4.266, "b": 12.82, "c": 6.114}, "sites": [["Rh", "4k", 0, 0, 0.2686], ["Rh", "8n", 0, 0.3269, 0.2542], ["Au", "2b", 0.5, 0, 0], ["Ga", "2c", 0.5, 0, 0.5], ["Ga", "4i", 0, 0.1612, 0], ["Ga", "4j", 0, 0.1668, 0.5]], "relaxed_in": "r²SCAN", "starting_structure": "a calculated one from the Alexandria database"}, "values": {"unscreened_plasma_energy_of_free_electrons_eV": 4.13, "least_unscreened_plasma_energy_over_polarisations_eV": 3.93, "polarisation_of_plasmon_and_onset": "none, as they are those of the mean ε", "lowest_plasmon_eV": 18.56, "interband_onset_eV": null, "reflectance_percent": {"450 nm": 50, "550 nm": 50, "633 nm": 51, "650 nm": 51}, "permittivity_at_633_nm": {"ε1": 3.1, "ε2": 19}, "interband_ε2": {"0.5 eV": 30, "0.75 eV": 26, "1 eV": 23, "1.25 eV": 23, "1.5 eV": 23, "2 eV": 19, "3 eV": 14, "5 eV": 5.4}, "colour_CIELAB": {"L*": 76, "a*": 0, "b*": 0, "C*": 0}, "sunlight_absorbed_by_an_opaque_piece_percent": 46, "daylight_through_a_10_nm_film_percent": 24, "width_of_hyperbolic_range_eV": 0.0, "absorption_of_a_small_sphere_in_water_um2_per_um3": {"400 to 700 nm": 14, "700 to 1350 nm": 5.5}, "mean_interband_ε2_from_800_to_2500_nm": 25}, "ground_state": {"method": "r²SCAN", "program": "dft", "energy_above_hull_meV_per_atom": 20, "magnetic_order": "none"}, "notes_on_the_results": {"notes": ["The free electrons' plasma energy is 4.13 eV (4.3 along a, 3.9 along b and 4.2 along c). The mean ε₁ first rises through zero at 0.94 eV, but with an ε₂ of 25 that is too damped to count as a plasmon. The lowest zero that is sharp, or has little loss, is the plasmon at 18.56 eV.", "Up to 8 eV, the mean ε₂ of the transitions between bands has a local peak of 9.7 at 6.5 eV. It is already over 1 at 0.3 eV, the lowest energy that is looked at, so no onset is given. A clear window, in which it stays under 1 just above the plasmon, is looked for only where the plasmon lies under 5 eV.", "Between 0.5 and 5 eV, a small sphere of it in water absorbs with its most prominent peak at 4.48 eV, where its cross-section for each volume is 52 μm² per μm³ and ε is 0.63 + 6.3i for the polarisation that absorbs most. The sphere's plasmon needs ε₁ near −3.5 and a small ε₂.", "From 3.94 eV to 4.21 eV, ε₁ is negative for one polarisation and positive for another, and that is the widest of several such stretches. But to count as hyperbolic it has to be larger in size than ε₂ in both, and no such range is 0.05 eV wide. Within that stretch it comes nearest at 4.11 eV, where ε is −0.15 + 7.9i along a, −0.22 + 7.5i along b and 0.23 + 7.6i along c."]}, "run_times": {"this_property": ["r²SCAN single point with independent-particle optics (12 atoms, 360 k-points, 180-point k-mesh for the optics, 177 bands, k·p interpolation between the k-points): 2.4 min on 4 vCPUs (AMD EPYC)."]}}